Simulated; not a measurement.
{"formula": "WSb2O6", "space_group": "P2_1", "property": "effective masses", "method": {"name": "r²SCAN without spin–orbit coupling or phonons, as the bare bands' conductivity masses, averaged over each edge's carriers at 300 K", "program": "The DFT code and BoltzTraP2 26.3.1", "known_error": "In our tests against HSE06 with spin–orbit coupling, r²SCAN's mean masses were 8% off for the electrons of 12 semiconductors and 13% off for the holes of nine, which were mostly too light."}, "notes": ["A carrier's mass is the harmonic mean over directions.", "The distance to the next band is the least at one k-point, among the states within 0.1 eV of the edge.", "Spin–orbit coupling on its heavy atoms can change the masses markedly.", "Values are capped at 50 mₑ. A heavier mass is only rough, and the interpolation's noise can make it far too light.", "Coordinates of k are in the reciprocal axes of the conventional cell.", "The remaining notes are on the crystal's structure and ground state.", "The gap in r²SCAN is typically 20 to 30% too narrow, by our tests."], "values": {"electron_mass_mₑ": 1.8, "electron_masses_by_direction_mₑ": {"along b": 0.91, "at 2° from a": 1.7, "at 2° from the normal to the ab plane": "over 50"}, "electron_density_of_states_mass_mₑ": 3.0, "effective_density_of_conduction_states_at_300_K_per_cm3": 1.3e+20, "conduction_bottom_at": "zone-boundary point k = (0, 0, 0.5)", "distance_to_the_next_conduction_band_eV": 0.68, "hole_mass_mₑ": 1.4, "hole_masses_by_direction_mₑ": {"at 12° from [10−1]": 0.57, "along b": 4.3, "at 16° from [101]": 7.0}, "hole_density_of_states_mass_mₑ": 2.4, "effective_density_of_valence_states_at_300_K_per_cm3": 9.3e+19, "valence_top_at": "Γ", "distance_to_the_next_valence_band_eV": 0.31}, "structure": {"cell": {"a": 5.578, "b": 4.989, "c": 9.289, "beta": 96.79}, "sites": [["W", "2a", 0.2432, 0, 0.4904], ["Sb", "2a", 0.1155, 0.5091, 0.1679], ["Sb", "2a", 0.3862, 0.4025, 0.8311], ["O", "2a", 0.0331, 0.6838, 0.5588], ["O", "2a", 0.1108, 0.2736, 0.9338], ["O", "2a", 0.2337, 0.8064, 0.3153], ["O", "2a", 0.2699, 0.096, 0.6877], ["O", "2a", 0.3861, 0.6452, 0.0618], ["O", "2a", 0.463, 0.2372, 0.443]], "relaxed_in": "r²SCAN", "starting_structure": "a calculated one from the Materials Project"}, "ground_state": {"method": "r²SCAN", "program": "dft", "energy_above_hull_meV_per_atom": 0, "magnetic_order": "none"}, "notes_on_the_results": {"notes": ["Electrons, whose edge lies at the zone-boundary point k = (0, 0, 0.5): 0.91 mₑ along b, 1.66 at 2° from a and 58 at 2° from the normal to the ab plane, with a harmonic mean of 1.75. Their density-of-states mass, with all bands and valleys, is 2.95 mₑ. At the edge's own wavevector, the next band lies 0.82 eV higher. Among the states within 0.1 eV of the edge, that vertical distance falls to about 0.68 eV."]}, "run_times": {"this_property": ["r²SCAN single point with band energies, 5 runs (18 atoms, 36 k-points): from 14 s (bands at 67 k-points) to 32 s (bands at 320 k-points) on 16 vCPUs (AMD EPYC), summing to 2.1 min.", "BoltzTraP2, band interpolation and Boltzmann transport (18 atoms, 3 bands, 581 irreducible k-points): 5 s on 4 vCPUs (AMD EPYC).", "Together these used 34 vCPU-minutes."]}}